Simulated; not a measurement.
{"material": "amorphous SiO₂/largely crystalline HfO₂ with an oxide layer of Pm", "family": "dipole layers between amorphous silica and largely crystalline hafnia", "design": {"dopant": "Pm", "codopant": null, "share": 50}, "added_cations_1e14_per_cm2": {"Pm": 7.26}, "method": "Learned potentials made this structure. NEP89 quenched the two films, and PET-MAD relaxed them, and then, with every mass set to 25 u, melted the middle of the stack at 5000 K, held it at 3200 K for 4.5 ps, cooled it to 1400 K in 9 ps and then to 100 K, and relaxed it. r²SCAN in our DFT code at 500 eV (PAW, Γ point, dipole correction) then relaxed it for up to 12 steps, towards 0.12 eV/Å. Atoms tagged 0 stayed where the potentials put them, and those tagged 2 moved as one body. The undoped stacks' and crystalline oxides' values were calculated beforehand in our DFT code, with the same PAW files. A threshold shift is the vacuum step of a blank, which is the same stack with a layer of HfO₂, less this stack's. The learned potential is poor for open 4f shells, so it melted La in place of Pm, and only the DFT relaxation tells the two apart. There Pm is trivalent, with its 4f electrons held in the core, so their levels are left out of the gap.", "check_against_measurements": "This method missed its check: for six elements, differences between mean shifts were 0.32 V off, where 0.25 was allowed and predicting no change gives 0.44. That supports a large change's direction, and not its size. The other quantities are unchecked. No measured shift was compared for Pm.", "limits": "There is no silicon channel, gate metal or fixed charge, and the layer was put at the interface by hand. The potentials have no explicit long-range electrostatics. PET-MAD's energies favour large dipoles more than r²SCAN's do, so it probably exaggerates differences between layers. The slab's free faces can set its gap. The melt's height is fixed by an assumed volume for each oxide, which the added thickness mostly repeats.", "note": "This is one small glass. Its step scatters from glass to glass by 0.6 to 1.2 V, depending on the layer, so only the mean of many is a prediction. A state's shares are as our DFT code divides it among the atoms, and another division would give other shares.", "caution": "Some of these results are doubtful; see the notes after them.", "zero_of_the_shifts": "The blank only adds HfO₂ to HfO₂, which should shift nothing, yet its vacuum step lies 0.26 ± 0.05 V from that of the stack with no layer, for an unknown cause. So the zero of these shifts is unsure by about that much, and those from the blank were mostly more negative than the measured ones.", "threshold_shift_of_all_cells_V": {"mean": -0.532, "standard_error": 0.08, "cells": 127, "mean_from_the_stack_with_no_layer": -0.267}, "r2SCAN": {"vacuum_step_hafnia_less_silica_eV": -0.754, "slab_gap_eV": 3.591, "highest_filled_state_shares": {"O": 0.94, "Si": 0.0, "Hf": 0.06, "Pm": 0.01}, "lowest_empty_state_shares": {"O": 0.45, "Si": 0.02, "Hf": 0.03, "Pm": 0.5}, "threshold_shift_V": -0.796, "largest_force_left_eV_per_angstrom": 0.103, "dopants": {"Pm": {"effective_coordination_number": 4.97, "oxygen_bond_angstrom": 2.357, "share_of_its_oxygens_on_Si": 0.54, "share_of_its_oxygens_on_Hf": 0.54}}, "Si_O_Si_bridges": 40, "oxygens_on_one_Si": 16, "O_O_bonds": 0}, "structure_from_the_learned_potentials": {"cell_angstrom": [10.5, 10.5, 30.0], "elements": "O O Si O O O O O O O Si O O O Si Si O O Si Si O O Si Si O O Si O Si Si O Si Si Si Si Si O Si Si O Si O Si O O O O O Si O O O O O O Si O O O O O O O Si O O Si O O O O O Hf O O Hf O O O O O Hf Hf Hf O Hf O O O O Hf O O O Hf O O Hf Hf O O O O O O O Hf O O O Hf Hf Hf O O O O O O O O Hf O O O Hf Hf Hf O Hf O Hf O O Hf O O O O Hf Hf Hf O O Pm O O Pm O Pm Pm O O O Pm O O Pm O O Pm O O Pm", "tags": "01011101001011010000100101111100011100000000010100001111011111011111100021121221221111222221221111221121121221112112212122112112122221121122122111111111111111111111", "positions_angstrom": [[8.918, 8.432, 8.607], [1.078, 9.938, 10.207], [9.775, 1.052, 7.373], [7.81, 10.125, 10.394], [9.671, 8.432, 11.18], [5.595, 0.672, 11.329], [4.837, 8.443, 8.205], [4.574, 1.057, 16.369], [6.283, 1.078, 8.82], [0.777, 1.049, 6.786], [0.512, 3.637, 17.306], [5.702, 6.305, 5.776], [1.697, 7.639, 11.536], [5.045, 6.569, 10.228], [7.134, 6.383, 6.648], [0.725, 8.88, 11.388], [3.78, 4.45, 5.521], [2.109, 9.531, 5.661], [1.842, 8.138, 6.502], [5.511, 2.351, 8.175], [0.567, 2.041, 17.719], [2.535, 3.349, 7.475], [4.111, 5.93, 6.172], [8.147, 3.816, 10.693], [6.579, 3.515, 7.952], [0.756, 9.829, 12.706], [0.653, 0.977, 10.021], [3.826, 3.976, 12.762], [0.767, 9.794, 14.301], [8.452, 8.655, 10.142], [4.159, 5.885, 7.796], [8.142, 3.76, 7.674], [2.794, 3.078, 9.044], [10.334, 2.798, 12.424], [2.783, 3.256, 11.805], [5.813, 1.097, 15.204], [8.94, 2.442, 7.074], [2.239, 0.499, 6.359], [9.228, 8.556, 7.016], [8.087, 7.658, 6.247], [5.133, 6.892, 8.639], [8.111, 5.044, 6.649], [3.501, 2.99, 6.21], [4.367, 2.756, 9.244], [4.866, 2.257, 6.7], [0.044, 1.612, 11.356], [2.849, 6.98, 5.853], [7.019, 4.918, 11.178], [3.508, 9.333, 8.534], [3.264, 0.193, 7.64], [6.653, 6.576, 8.191], [2.259, 8.384, 8.071], [7.401, 7.547, 10.685], [1.385, 3.309, 12.718], [3.144, 1.637, 11.683], [4.034, 0.238, 11.451], [0.204, 7.961, 6.559], [2.512, 4.003, 10.363], [7.527, 2.315, 10.803], [5.884, 6.732, 12.728], [0.317, 4.472, 18.74], [9.709, 9.608, 14.861], [8.663, 4.085, 9.185], [6.832, 0.91, 10.346], [3.709, 9.889, 10.054], [9.409, 3.941, 11.702], [6.36, 6.438, 11.22], [1.834, 1.814, 9.348], [9.644, 2.353, 13.783], [9.102, 10.183, 6.764], [2.8, 1.732, 5.428], [9.939, 0.973, 8.993], [10.395, 7.853, 24.145], [5.211, 10.37, 20.941], [8.386, 2.547, 20.09], [6.895, 2.606, 24.148], [1.701, 4.96, 20.897], [1.648, 3.899, 24.52], [3.395, 1.13, 22.758], [5.028, 7.697, 20.725], [10.394, 9.105, 22.562], [3.395, 2.604, 24.146], [5.162, 2.568, 17.878], [10.342, 8.85, 20.421], [8.892, 7.653, 20.992], [6.938, 4.124, 20.35], [8.645, 1.46, 24.572], [3.395, 6.381, 22.76], [6.896, 6.38, 22.76], [8.644, 9.149, 24.52], [8.646, 5.268, 23.047], [8.528, 10.312, 20.905], [10.396, 6.383, 22.756], [1.644, 1.458, 24.57], [1.729, 0.884, 19.088], [5.608, 2.511, 20.182], [1.69, 10.332, 20.886], [10.15, 3.518, 20.494], [3.395, 7.854, 24.147], [5.145, 1.458, 24.571], [1.578, 7.789, 20.767], [6.33, 10.017, 15.239], [10.395, 1.132, 22.759], [4.519, 3.763, 16.251], [6.356, 4.172, 18.353], [5.146, 6.708, 24.572], [1.554, 6.313, 19.281], [6.894, 9.104, 22.563], [10.394, 3.855, 22.565], [9.595, 3.847, 16.538], [7.079, 8.139, 20.678], [6.852, 0.772, 20.108], [6.896, 7.853, 24.147], [5.037, 6.669, 17.277], [0.267, 9.994, 18.674], [5.141, 3.899, 24.52], [8.642, 3.9, 24.522], [6.85, 9.267, 19.079], [6.895, 1.131, 22.76], [3.363, 4.895, 18.834], [8.648, 6.708, 24.572], [5.145, 0.018, 23.047], [1.717, 6.48, 17.178], [1.439, 2.437, 20.45], [3.395, 3.854, 22.562], [4.906, 6.266, 19.27], [3.248, 3.575, 20.422], [1.644, 0.019, 23.044], [5.011, 4.907, 20.894], [5.145, 5.269, 23.047], [5.144, 9.148, 24.52], [8.644, 0.019, 23.047], [6.895, 3.853, 22.564], [5.05, 1.835, 13.996], [3.338, 8.93, 20.479], [1.643, 9.149, 24.518], [10.375, 7.336, 18.914], [8.764, 4.918, 20.944], [3.395, 9.103, 22.562], [10.395, 2.604, 24.148], [3.395, 5.512, 16.56], [1.644, 5.269, 23.047], [1.644, 6.708, 24.572], [6.938, 6.31, 19.57], [2.888, 2.287, 14.834], [1.831, 3.922, 16.39], [8.562, 7.706, 16.457], [7.654, 8.056, 14.481], [7.204, 5.866, 15.095], [7.97, 5.633, 17.214], [5.236, 9.45, 17.475], [3.833, 9.756, 12.693], [1.673, 8.544, 14.817], [6.989, 2.132, 15.657], [5.71, 4.43, 14.083], [3.381, 2.266, 18.801], [3.262, 7.479, 19.031], [0.288, 8.359, 16.882], [1.231, 0.685, 15.018], [3.274, 10.076, 18.74], [9.267, 1.532, 15.769], [3.818, 5.979, 14.741], [6.414, 1.03, 18.168], [3.322, 7.587, 13.074]]}, "structure_after_r2SCAN": {"cell_angstrom": [10.5, 10.5, 30.0], "elements": "O O Si O O O O O O O Si O O O Si Si O O Si Si O O Si Si O O Si O Si Si O Si Si Si Si Si O Si Si O Si O Si O O O O O Si O O O O O O Si O O O O O O O Si O O Si O O O O O Hf O O Hf O O O O O Hf Hf Hf O Hf O O O O Hf O O O Hf O O Hf Hf O O O O O O O Hf O O O Hf Hf Hf O O O O O O O O Hf O O O Hf Hf Hf O Hf O Hf O O Hf O O O O Hf Hf Hf O O Pm O O Pm O Pm Pm O O O Pm O O Pm O O Pm O O Pm", "tags": "01011101001011010000100101111100011100000000010100001111011111011111100021121221221111222221221111221121121221112112212122112112122221121122122111111111111111111111", "positions_angstrom": [[8.918, 8.432, 8.607], [1.082, 9.935, 10.258], [9.775, 1.052, 7.373], [7.852, 10.123, 10.382], [9.703, 8.393, 11.192], [5.616, 0.624, 11.298], [4.837, 8.443, 8.205], [5.042, 0.908, 16.187], [6.283, 1.078, 8.82], [0.777, 1.049, 6.786], [1.063, 3.573, 17.183], [5.702, 6.305, 5.776], [1.77, 7.67, 11.642], [5.044, 6.538, 10.201], [7.134, 6.383, 6.648], [0.756, 8.872, 11.449], [3.78, 4.45, 5.521], [2.109, 9.531, 5.661], [1.842, 8.138, 6.502], [5.511, 2.351, 8.175], [1.081, 1.971, 17.592], [2.535, 3.349, 7.475], [4.111, 5.93, 6.172], [8.17, 3.799, 10.702], [6.579, 3.515, 7.952], [0.673, 9.79, 12.784], [0.654, 0.972, 10.032], [3.894, 3.787, 12.867], [1.086, 9.903, 14.332], [8.484, 8.646, 10.152], [4.159, 5.885, 7.796], [8.142, 3.76, 7.674], [2.794, 3.078, 9.044], [10.365, 2.781, 12.444], [2.801, 3.21, 11.846], [6.335, 1.013, 15.094], [8.94, 2.442, 7.074], [2.239, 0.499, 6.359], [9.228, 8.556, 7.016], [8.087, 7.658, 6.247], [5.133, 6.892, 8.639], [8.111, 5.044, 6.649], [3.501, 2.99, 6.21], [4.367, 2.756, 9.244], [4.866, 2.257, 6.7], [0.046, 1.6, 11.361], [2.849, 6.98, 5.853], [7.029, 4.908, 11.194], [3.508, 9.333, 8.534], [3.264, 0.193, 7.64], [6.653, 6.576, 8.191], [2.259, 8.384, 8.071], [7.417, 7.54, 10.665], [1.394, 3.332, 12.688], [3.16, 1.59, 11.692], [4.059, 0.21, 11.44], [0.204, 7.961, 6.559], [2.569, 3.979, 10.398], [7.537, 2.306, 10.788], [5.791, 6.709, 12.634], [0.994, 4.392, 18.615], [10.137, 9.732, 15.152], [8.663, 4.085, 9.185], [6.854, 0.898, 10.337], [3.7, 9.873, 10.052], [9.412, 3.923, 11.725], [6.366, 6.435, 11.172], [1.832, 1.813, 9.346], [9.683, 2.287, 13.781], [9.102, 10.183, 6.764], [2.8, 1.732, 5.428], [9.939, 0.973, 8.993], [11.049, 7.674, 23.978], [5.827, 10.202, 20.782], [9.063, 2.383, 19.871], [7.548, 2.426, 23.98], [2.354, 4.837, 20.741], [2.301, 3.72, 24.352], [4.048, 0.951, 22.591], [5.668, 7.499, 20.635], [11.047, 8.926, 22.394], [4.048, 2.425, 23.978], [5.835, 2.405, 17.654], [10.983, 8.721, 20.27], [9.55, 7.504, 20.878], [7.608, 3.947, 20.15], [9.299, 1.281, 24.404], [4.048, 6.202, 22.592], [7.55, 6.201, 22.592], [9.297, 8.97, 24.352], [9.299, 5.089, 22.88], [9.183, 10.144, 20.719], [11.049, 6.204, 22.588], [2.297, 1.279, 24.402], [2.368, 0.765, 18.915], [6.321, 2.321, 19.985], [2.35, 10.204, 20.706], [10.797, 3.372, 20.311], [4.049, 7.675, 23.979], [5.798, 1.279, 24.404], [2.263, 7.673, 20.607], [6.855, 9.916, 15.101], [11.048, 0.952, 22.592], [5.058, 3.699, 16.027], [7.019, 3.967, 18.146], [5.799, 6.529, 24.404], [2.196, 6.236, 19.141], [7.548, 8.925, 22.396], [11.048, 3.676, 22.398], [10.106, 3.829, 16.48], [7.729, 7.909, 20.518], [7.468, 0.571, 19.946], [7.55, 7.674, 23.979], [5.74, 6.458, 17.118], [0.931, 9.854, 18.482], [5.794, 3.72, 24.353], [9.295, 3.721, 24.354], [7.418, 9.027, 18.924], [7.549, 0.952, 22.592], [3.965, 4.823, 18.674], [9.301, 6.529, 24.404], [5.798, -0.161, 22.879], [2.301, 6.46, 17.044], [2.084, 2.297, 20.287], [4.048, 3.675, 22.394], [5.554, 6.131, 19.131], [3.863, 3.463, 20.242], [2.297, -0.161, 22.877], [5.659, 4.714, 20.702], [5.798, 5.089, 22.88], [5.798, 8.969, 24.352], [9.297, -0.16, 22.879], [7.548, 3.674, 22.396], [5.668, 1.834, 13.888], [4.021, 8.809, 20.314], [2.296, 8.97, 24.35], [11.003, 7.23, 18.825], [9.411, 4.745, 20.787], [4.048, 8.924, 22.395], [11.048, 2.425, 23.98], [3.922, 5.411, 16.476], [2.298, 5.09, 22.88], [2.297, 6.529, 24.404], [7.586, 6.105, 19.386], [3.483, 2.209, 14.755], [2.375, 3.842, 16.247], [9.134, 7.492, 16.353], [8.259, 8.111, 14.49], [7.593, 5.916, 14.744], [8.26, 5.464, 16.82], [5.783, 9.346, 17.356], [3.88, 9.761, 12.706], [2.007, 8.622, 14.768], [7.426, 1.982, 15.837], [5.896, 4.615, 13.872], [4.025, 2.183, 18.611], [3.968, 7.407, 18.827], [0.748, 8.207, 16.82], [1.649, 0.834, 14.824], [3.942, 9.99, 18.58], [9.723, 1.563, 15.809], [4.176, 6.004, 14.658], [6.916, 0.749, 18.033], [3.45, 7.624, 13.108]]}, "notes_on_the_results": {"known_limit": "Where our DFT code holds a lanthanide's 4f shell in the core, it uses pslibrary's PAW files with an added f projector. That projector was set by agreement with VASP, so a repeat in VASP isn't wholly independent. "}, "run_times": ["melt and quench of 2 cells with the learned potential PET-MAD, 64 runs (164 atoms): 2,072 to 5,028 s each on 4 vCPUs (AMD EPYC, Intel Xeon).", "r²SCAN relaxation in our DFT code, 128 runs (164 atoms): 156 to 1,005 s each on 16 vCPUs (AMD EPYC, Intel Xeon).", "HSE06 single point in our DFT code, 4 runs (164 atoms): 430 to 716 s each on 16 vCPUs (AMD EPYC, Intel Xeon)."]}